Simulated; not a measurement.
{"formula": "RbFeNbTe3", "space_group": "P2_1/m", "property": "plasma frequency and Fermi velocity", "method": {"name": "r²SCAN+rVV10", "program": "The DFT code and BoltzTraP2 26.3.1", "known_error": "In our tests on 28 metals, its plasma frequencies missed the measured ones by 13% in the median and were mostly too high, most of all in the magnets Fe and FeSn, at 1.7 and 2.6 times the measured."}, "notes": ["BoltzTraP2 interpolated the bands from 1197 irreducible k-points. The sums over the Fermi surface are at 300 K, without spin–orbit coupling. The plasma frequency is Drude's, unscreened. All electrons are taken to have one mean free path λ, which isn't calculated. Correlations that make electrons heavier are left out.", "These are the figures of the magnetic order that is given, and can change much with that order.", "The remaining notes are on the crystal's structure and ground state.", "r²SCAN+rVV10 can give a metal moments that are too large, or that the real one lacks, and can choose the wrong order.", "r²SCAN puts the magnetic metals Cr, Fe and Co too low in energy beside many of their compounds, so this crystal's energy above the hull may be too high."], "caution": "Some of these results are doubtful; see the notes after them.", "structure": {"cell": {"a": 9.386, "b": 3.921, "c": 10.38, "beta": 114.39}, "sites": [["Rb", "2e", -0.0013, 0.25, 0.2307], ["Fe", "2e", 0.4817, 0.25, 0.9005], ["Nb", "2e", 0.5291, 0.25, 0.3137], ["Te", "2e", 0.2451, 0.25, 0.6508], ["Te", "2e", 0.303, 0.25, 0.0424], ["Te", "2e", 0.6578, 0.25, 0.6229]], "relaxed_in": "r²SCAN+rVV10", "starting_structure": "a calculated one from the Open Quantum Materials Database"}, "values": {"plasma_frequency_eV": 0.47, "rms_fermi_velocity_1e5_m_per_s": 2.19, "resistivity_times_mean_free_path_1e-16_ohm_m2": 549, "lowest_plasma_frequency_eV": 0.18, "highest_plasma_frequency_eV": 0.75, "resistivity_times_mean_free_path_along_best_axis_1e-16_ohm_m2": 234, "resistivity_times_mean_free_path_along_worst_axis_1e-16_ohm_m2": null, "spin_polarisation_of_current_percent": 90}, "ground_state": {"method": "r²SCAN+rVV10", "program": "dft", "energy_above_hull_meV_per_atom": 26, "magnetic_order": "ferrimagnetic", "kind_of_order_is_decided_in_this_method": false}, "notes_on_the_results": {"notes": ["The plasma frequency is 0.75 eV along b, 0.25 at 5° from [10−1] and 0.18 along [101], with a root mean square of 0.47.", "The resistivity times λ is 234 × 10⁻¹⁶ Ω m² along b, 1200 along [10−1] and 2600 at 5° from [101], with a harmonic mean of 549. A product of over 999 isn't given as a value, since it is only rough, and the k-mesh's noise can make it far too low.", "The mean plasma frequency is 0.45 eV for the majority spin and 0.10 eV for the minority spin, which add in squares. In these sums the two spins have 0.04 and 0.01 states per eV and atom, with root-mean-square velocities of 2.30 and 1.34 × 10⁵ m/s. With one relaxation time, the current's spin polarisation is 90%, in favour of the majority spin.", "A plasma frequency under 0.2 eV may be mostly the k-mesh's noise.", "In this method it has few carriers, whose number rests on a slight overlap of the bands, so these figures are only rough.", "The remaining notes are on the crystal's structure and ground state.", "The magnetic order is undecided, since the lowest states are too close to rank with confidence.", "The ground state's bands, in r²SCAN+rVV10, touch or overlap only slightly, and that functional can close a real gap."]}, "run_times": {"this_property": ["r²SCAN+rVV10 single point with band energies, 8 runs (12 atoms, 280 k-points, spin-polarised): from 25 s (bands at 72 k-points) to 2.7 min (bands at 448 k-points) on 16 vCPUs, summing to 12 min.", "BoltzTraP2, band interpolation and Boltzmann transport, 4 runs (12 atoms, 9 bands): from 4 s (72 irreducible k-points) to 7 s (1,197 irreducible k-points) on 4 vCPUs (AMD EPYC), summing to 19 s.", "Together these used 3.2 vCPU-hours."]}}